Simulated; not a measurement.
{"formula": "Ca4Al3CrSiBO14", "space_group": "P1", "property": "magnetic ordering temperature, exchange couplings and magnons", "method": {"name": "r²SCAN+U (U = 1 eV on Cr) fit to collinear orders' energies, with a classical Monte Carlo", "program": "The DFT code and UppASD 6.0.2", "known_error": "On oxides and fluorides with a U it was mostly too low, and came within a quarter of the measured ordering temperature for 7 of 9 in our first test but only 1 of 11 in a second, where it gave 0.1 to 2 times the measured one, and it was far too high for a ferromagnetic iodide."}, "notes": ["These values belong to the calculated collinear order, which may well not be the real one, and another order would have others.", "The couplings are from the energies of collinear orders, with the relaxed crystal held. 14 runs were made, in cells of up to 48 atoms. The k-meshes have 18 to 27 points.", "The model leaves out anisotropy, which can hold a collinear order against a small gain.", "The Curie–Weiss temperature is much rougher than an ordering temperature, and can have the wrong sign where couplings compete.", "A coupling's neighbours are the number of such pairs that an atom of its first site has, on average.", "With the same couplings, quantum spins S would have mean-field and Curie–Weiss temperatures (S + 1)/S times as large as these classical ones.", "With a U the couplings and magnons may still be too strong. Classical spins order too low, which can hide that in the temperature.", "The remaining notes are on the crystal's structure and ground state.", "In our tests on oxides, the gap in r²SCAN with a U missed measured ones by 0.5 eV on average, and was about as often too wide as too narrow.", "r²SCAN+U can choose the wrong magnetic order, or give one to a crystal that really has none."], "caution": "Some of these results are doubtful; see the notes after them.", "values": {"curie_temperature_K": null, "mean_field_temperature_K": null, "curie_weiss_temperature_K": -0.92, "model_keeps_the_order": false, "magnon_bandwidth_meV": null, "mean_spins_with_what_they_induce_μB": {"Cr": 2.0}, "chief_couplings": [{"pair": "Cr–Cr", "distance_Å": 4.99, "neighbours": 2, "J_meV": -0.12}, {"pair": "Cr–Cr", "distance_Å": 7.61, "neighbours": 2, "J_meV": 0.0}, {"pair": "Cr–Cr", "distance_Å": 7.63, "neighbours": 2, "J_meV": 0.0}, {"pair": "Cr–Cr", "distance_Å": 9.03, "neighbours": 2, "J_meV": 0.0}, {"pair": "Cr–Cr", "distance_Å": 9.09, "neighbours": 2, "J_meV": 0.0}]}, "structure": {"cell": {"a": 4.993, "b": 7.606, "c": 7.633, "alpha": 89.37, "beta": 88.82, "gamma": 90.07}, "sites": [["Ca", "1a", 0, 0, 0], ["Ca", "1a", -0.001, 0.823, 0.5316], ["Ca", "1a", 0.0293, 0.5119, 0.8642], ["Ca", "1a", 0.9873, 0.3229, 0.3255], ["Al", "1a", 0.4678, 0.2997, 0.0371], ["Al", "1a", 0.5032, 0.1399, 0.683], ["Al", "1a", 0.509, 0.6645, 0.1741], ["Cr", "1a", 0.5453, 0.5169, 0.5474], ["Si", "1a", 0.4488, 0.0108, 0.3258], ["B", "1a", 0.5637, 0.8014, 0.8301], ["O", "1a", 0.2056, 0.5199, 0.5446], ["O", "1a", 0.2804, 0.8043, 0.8314], ["O", "1a", 0.3072, 0.492, 0.1086], ["O", "1a", 0.3021, 0.0642, 0.512], ["O", "1a", 0.3105, 0.2431, 0.8431], ["O", "1a", 0.308, 0.8237, 0.2784], ["O", "1a", 0.3219, 0.1471, 0.1849], ["O", "1a", 0.6854, 0.6574, 0.7069], ["O", "1a", 0.6962, 0.7568, 0.9997], ["O", "1a", 0.7013, 0.9667, 0.7616], ["O", "1a", 0.7008, 0.3077, 0.5795], ["O", "1a", 0.716, 0.5866, 0.3465], ["O", "1a", 0.7687, 0.0105, 0.3266], ["O", "1a", 0.8097, 0.2994, 0.0411]], "relaxed_in": "r²SCAN+U (U = 1 eV on Cr)", "starting_structure": "a calculated one from the Materials Project"}, "ground_state": {"method": "r²SCAN+U", "program": "dft", "energy_above_hull_meV_per_atom": 42, "magnetic_order": "ferromagnetic", "kind_of_order_is_decided_in_this_method": false}, "notes_on_the_results": {"notes": ["They are fitted to E = −Σ J e·e over pairs of unit vectors, so a positive J favours parallel spins. There are 5 couplings, out to 9.1 Å, which take in those of longer bonds. The fit has no separate term for one bond within that reach, at 9.10 Å, so its coupling is either missing or taken in by others. The fit misses the energies by 0.00 meV per spin, where those energies span 0.26 meV per spin. One of the orders lies 0.25 meV per spin below the calculated order.", "All of one atom's couplings add up to: Cr −0.24 meV.", "Cooled in UppASD, the model ends in another collinear order, 0.25 meV per spin below this order. In that state the Cr–Cr pairs at 4.99 Å that are parallel in this order have a mean cosine of −1.00, and the Cr–Cr pairs at 9.03 Å that are parallel in this order have a mean cosine of −1.00.", "In a classical Monte Carlo (UppASD) the cooled state orders at 0.19 K, against 0.98 K in mean field. Since that state isn't the collinear order that was calculated, neither of its temperatures is given as a value. In one direction its order has next to no stiffness, since its layers or chains are hardly coupled or since couplings cancel, and a lone layer or chain of such spins never quite orders. So the Monte Carlo's figure is only an estimate: the temperature at which the order spreads across the finite sample that was simulated, or across one of its layers. Whether and where the real crystal orders would depend on its anisotropy and on quantum fluctuations, which are left out.", "The remaining notes are on the crystal's structure and ground state.", "The magnetic order is undecided, since the lowest states are too close to rank with confidence.", "The gap depends on the order: in r²SCAN+U and on the same k-points, another state, with opposed spins and no net moment, has a gap that is 0.16 eV wider."]}, "run_times": {"this_property": ["r²SCAN+U single point, 14 runs (48 atoms, spin-polarised): from 20 s (18 k-points) to 54 s (3×3×3 k-mesh) on 16 vCPUs (AMD EPYC), summing to 8.1 min.", "UppASD, classical Heisenberg Monte Carlo temperature scan with the model's ground state (1 spin and 5 couplings per cell, supercells of some thousands of spins): 34 s on 16 vCPUs (AMD EPYC).", "Together these used 2.3 vCPU-hours."]}}